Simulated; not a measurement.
{"formula": "La4PdIn", "space_group": "C2/c", "property": "electric field gradients and quadrupole couplings", "method": {"name": "r²SCAN", "program": "our DFT code", "known_error": "In our tests on 74 crystals, 83 quadrupole couplings of various elements lay typically 10% from the measured ones, and within 25% four times in five, though small ones can be far off."}, "notes": ["The gradients are for atoms at rest. Vzz is the tensor's principal value of largest size. A coupling is the size of eQVzz/h, for the isotope's tabulated quadrupole moment Q (Stone, IAEA, INDC(NDS)-0833, 2021). A site's number counts its element's sites in the structure's order.", "Spin–orbit coupling is left out, which can move the gradients at and beside In. In our tests it moved some heavy elements' by next to nothing, and Bi's in Bi₂Se₃ by over half.", "The gradient at Pd is what is left of large parts that cancel. In our repeats of gradients over 0.3 × 10²¹ V/m² that passed our other checks, our DFT code's and VASP's sizes differed by over a quarter at 3 of 36 sites of Pd and 12 of 55 of Pt."], "caution": "Some of these results are doubtful; see the notes after them.", "structure": {"cell": {"a": 8.985, "b": 14.783, "c": 6.137, "beta": 113.65}, "sites": [["La", "8f", 0.1145, 0.1942, 0.0732], ["La", "8f", 0.2201, 0.4243, 0.3525], ["Pd", "4e", 0, 0.9973, 0.25], ["In", "4e", 0, 0.6154, 0.25]], "relaxed_in": "r²SCAN", "starting_structure": "a calculated one from the Alexandria database"}, "values": {"sites": {"La1": {"Vzz_1e21_V_per_m2": -14.8, "asymmetry": 0.92, "isotope": "139La", "quadrupole_coupling_size_MHz": 73.8, "highest_NQR_line_MHz": 14.4}, "La2": {"Vzz_1e21_V_per_m2": 2.77, "asymmetry": 0.59, "isotope": "139La", "quadrupole_coupling_size_MHz": 13.8, "highest_NQR_line_MHz": 2.85}, "Pd": {"Vzz_1e21_V_per_m2": 16.5, "asymmetry": 0.27, "isotope": "105Pd", "quadrupole_coupling_size_MHz": 264, "highest_NQR_line_MHz": 78.1}, "In": {"Vzz_1e21_V_per_m2": -5.57, "asymmetry": 0.72, "Vzz_axis": "at 59° to its shortest bond (to La)", "isotope": "115In", "quadrupole_coupling_size_MHz": 104, "highest_NQR_line_MHz": 16.6}}}, "ground_state": {"method": "r²SCAN", "program": "our DFT code", "energy_above_hull_meV_per_atom": 61, "magnetic_order": "none"}, "notes_on_the_results": {"notes": ["By Löwdin's projections, In's p orbital along the axis of Vzz holds 0.82 electrons, and the two across it 0.78 each on average. These counts move charge from anions to cations, so they compare only between sites with like neighbours, and to about 0.03 electron. In our tests an imbalance of under 0.2 electron followed the gradient poorly.", "At La1, La2 and Pd, a coarser mesh of k-points may change the gradient by up to a quarter, or by 0.04 × 10²¹ V/m² where it is small.", "Where the asymmetry is near 1, Vzz's sign and axis say little.", "The remaining notes are on the crystal's structure and ground state.", "Another structure of this formula, one from Alexandria in space group F-43m, lies 45 meV per atom below the crystal."]}, "run_times": {"this_property": ["Our DFT code, r²SCAN single point with electric field gradients, 2 runs (12 atoms): 22 s (288 k-points) and 50 s (588 k-points) on 16 vCPUs (Intel Xeon).", "Our DFT code, r²SCAN single point (12 atoms, 288 k-points): 38 s on 16 vCPUs (Intel Xeon).", "Together these used 29 vCPU-minutes."]}}